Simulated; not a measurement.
{"formula": "(P3N5H5Cl4)(P2O2NCl4)", "space_group": "P-1", "property": "electric field gradients and quadrupole couplings", "method": {"name": "r²SCAN+rVV10", "program": "dft", "known_error": "In our tests on 74 crystals, 83 quadrupole couplings of various elements lay typically 10% from the measured ones, and within 25% four times in five, though small ones can be far off."}, "notes": ["The gradients are for atoms at rest. Vzz is the tensor's principal value of largest size. A coupling is the size of eQVzz/h, for the isotope's tabulated quadrupole moment Q (Stone, IAEA, INDC(NDS)-0833, 2021). A site's number counts its element's sites in the structure's order.", "Our tests had no ²H, and no ¹⁴N in a molecule. Where water or a CH₃, NH₃ or NH₄ group turns, a measured coupling is an average, and can be far smaller.", "The remaining notes are on the crystal's structure and ground state.", "In a crystal of molecules, the gap in r²SCAN+rVV10 was typically 35 to 45% narrower than by G₀W₀ in our tests."], "caution": "Some of these results are doubtful; see the notes after them.", "values": {"sites": {"P1": {"Vzz_1e21_V_per_m2": 5.28, "asymmetry": 0.29}, "P2": {"Vzz_1e21_V_per_m2": -4.92, "asymmetry": 0.92}, "P3": {"Vzz_1e21_V_per_m2": -4.98, "asymmetry": 0.64}, "P4": {"Vzz_1e21_V_per_m2": -7.9, "asymmetry": 0.45}, "P5": {"Vzz_1e21_V_per_m2": -7.95, "asymmetry": 0.44}, "O1": {"Vzz_1e21_V_per_m2": 8.04, "asymmetry": 0.1, "isotope": "17O", "quadrupole_coupling_size_MHz": 4.98, "highest_NQR_line_MHz": 1.49}, "O2": {"Vzz_1e21_V_per_m2": 8.37, "asymmetry": 0.27, "isotope": "17O", "quadrupole_coupling_size_MHz": 5.18, "highest_NQR_line_MHz": 1.53}, "N1": {"Vzz_1e21_V_per_m2": -7.81, "asymmetry": 0.15, "isotope": "14N", "quadrupole_coupling_size_MHz": 3.86, "highest_NQR_line_MHz": 3.04}, "N2": {"Vzz_1e21_V_per_m2": 5.98, "asymmetry": 0.21, "isotope": "14N", "quadrupole_coupling_size_MHz": 2.96, "highest_NQR_line_MHz": 2.37}, "N3": {"Vzz_1e21_V_per_m2": -7.83, "asymmetry": 0.33, "isotope": "14N", "quadrupole_coupling_size_MHz": 3.87, "highest_NQR_line_MHz": 3.22}, "N4": {"Vzz_1e21_V_per_m2": 5.97, "asymmetry": 0.33, "isotope": "14N", "quadrupole_coupling_size_MHz": 2.95, "highest_NQR_line_MHz": 2.46}, "N5": {"Vzz_1e21_V_per_m2": -8.43, "asymmetry": 0.14, "isotope": "14N", "quadrupole_coupling_size_MHz": 4.16, "highest_NQR_line_MHz": 3.27}, "N6": {"Vzz_1e21_V_per_m2": 5.78, "asymmetry": 0.54, "isotope": "14N", "quadrupole_coupling_size_MHz": 2.86, "highest_NQR_line_MHz": 2.53}, "H1": {"Vzz_1e21_V_per_m2": 3.28, "asymmetry": 0.16, "isotope": "2H", "quadrupole_coupling_size_MHz": 0.227, "highest_NQR_line_MHz": 0.179}, "H2": {"Vzz_1e21_V_per_m2": 3.23, "asymmetry": 0.18, "isotope": "2H", "quadrupole_coupling_size_MHz": 0.224, "highest_NQR_line_MHz": 0.178}, "H3": {"Vzz_1e21_V_per_m2": 2.64, "asymmetry": 0.2, "isotope": "2H", "quadrupole_coupling_size_MHz": 0.183, "highest_NQR_line_MHz": 0.146}, "H4": {"Vzz_1e21_V_per_m2": 3.25, "asymmetry": 0.17, "isotope": "2H", "quadrupole_coupling_size_MHz": 0.224, "highest_NQR_line_MHz": 0.178}, "H5": {"Vzz_1e21_V_per_m2": 3.41, "asymmetry": 0.18, "isotope": "2H", "quadrupole_coupling_size_MHz": 0.236, "highest_NQR_line_MHz": 0.187}, "Cl1": {"Vzz_1e21_V_per_m2": 29.2, "asymmetry": 0.02, "Vzz_axis": "towards a neighbouring P", "isotope": "35Cl", "quadrupole_coupling_size_MHz": 57.7, "highest_NQR_line_MHz": 28.8}, "Cl2": {"Vzz_1e21_V_per_m2": 27.3, "asymmetry": 0.07, "Vzz_axis": "towards a neighbouring P", "isotope": "35Cl", "quadrupole_coupling_size_MHz": 53.9, "highest_NQR_line_MHz": 27.0}, "Cl3": {"Vzz_1e21_V_per_m2": 28.7, "asymmetry": 0.05, "Vzz_axis": "towards a neighbouring P", "isotope": "35Cl", "quadrupole_coupling_size_MHz": 56.8, "highest_NQR_line_MHz": 28.4}, "Cl4": {"Vzz_1e21_V_per_m2": 29.4, "asymmetry": 0.05, "Vzz_axis": "towards a neighbouring P", "isotope": "35Cl", "quadrupole_coupling_size_MHz": 58.1, "highest_NQR_line_MHz": 29.0}, "Cl5": {"Vzz_1e21_V_per_m2": 27.1, "asymmetry": 0.03, "Vzz_axis": "towards a neighbouring P", "isotope": "35Cl", "quadrupole_coupling_size_MHz": 53.6, "highest_NQR_line_MHz": 26.8}, "Cl6": {"Vzz_1e21_V_per_m2": 27.3, "asymmetry": 0.04, "Vzz_axis": "towards a neighbouring P", "isotope": "35Cl", "quadrupole_coupling_size_MHz": 53.9, "highest_NQR_line_MHz": 26.9}, "Cl7": {"Vzz_1e21_V_per_m2": 27.2, "asymmetry": 0.02, "Vzz_axis": "towards a neighbouring P", "isotope": "35Cl", "quadrupole_coupling_size_MHz": 53.7, "highest_NQR_line_MHz": 26.9}, "Cl8": {"Vzz_1e21_V_per_m2": 29.2, "asymmetry": 0.04, "Vzz_axis": "towards a neighbouring P", "isotope": "35Cl", "quadrupole_coupling_size_MHz": 57.8, "highest_NQR_line_MHz": 28.9}}}, "structure": {"cell": {"a": 7.979, "b": 10.725, "c": 11.288, "alpha": 99.58, "beta": 100.41, "gamma": 100.71}, "sites": [["P", "2i", 0.0513, 0.238, 0.3406], ["P", "2i", 0.0608, 0.7856, 0.9177], ["P", "2i", 0.2323, 0.6426, 0.774], ["P", "2i", 0.3181, 0.6828, 0.3654], ["P", "2i", 0.3811, 0.1583, 0.6908], ["O", "2i", 0.189, 0.1416, 0.6612], ["O", "2i", 0.2761, 0.6195, 0.4671], ["N", "2i", 0.0313, 0.1141, 0.4031], ["N", "2i", 0.0575, 0.1937, 0.2003], ["N", "2i", 0.117, 0.6841, 0.6583], ["N", "2i", 0.1844, 0.6863, 0.8999], ["N", "2i", 0.2144, 0.3403, 0.4328], ["N", "2i", 0.4833, 0.2509, 0.6193], ["H", "2i", 0.0465, 0.9735, 0.6417], ["H", "2i", 0.0677, 0.1272, 0.4964], ["H", "2i", 0.1561, 0.663, 0.5757], ["H", "2i", 0.2334, 0.4377, 0.4379], ["H", "2i", 0.3133, 0.3087, 0.4805], ["Cl", "2i", 0.0875, 0.2719, 0.9683], ["Cl", "2i", 0.167, 0.8103, 0.3375], ["Cl", "2i", 0.2104, 0.9559, 0.0174], ["Cl", "2i", 0.2089, 0.4513, 0.7358], ["Cl", "2i", 0.2361, 0.547, 0.2062], ["Cl", "2i", 0.473, 0.219, 0.8743], ["Cl", "2i", 0.4415, 0.9817, 0.6597], ["Cl", "2i", 0.4857, 0.7083, 0.7792]], "relaxed_in": "r²SCAN+rVV10", "starting_structure": "a calculated one from the Materials Project"}, "ground_state": {"method": "r²SCAN+rVV10", "program": "dft", "energy_above_hull_meV_per_atom": 48, "magnetic_order": "none"}, "notes_on_the_results": {"notes": ["By Löwdin's projections, Cl1's p orbital along the axis of Vzz holds 1.41 electrons, and the two across it 1.92 each on average; Cl4's p orbital along the axis of Vzz holds 1.40 electrons, and the two across it 1.91 each on average; Cl8's p orbital along the axis of Vzz holds 1.40 electrons, and the two across it 1.91 each on average. These counts move charge from anions to cations, so they compare only between sites with like neighbours, and to about 0.03 electron. In our tests such counts followed large changes of a gradient, but not always those of about 10%.", "Where the asymmetry is near 1, Vzz's sign and axis say little."]}, "run_times": {"this_property": ["r²SCAN+rVV10 single point with electric field gradients (52 atoms, 45 k-points): 50 s on 16 vCPUs (Intel Xeon).", "r²SCAN+rVV10 single point (52 atoms, 45 k-points): 67 s on 16 vCPUs (Intel Xeon).", "Together these used 31 vCPU-minutes."]}}